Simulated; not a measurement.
{"formula": "Ra2NiF6", "space_group": "I4/mmm", "property": "orbital make-up of the electronic states", "method": {"name": "r²SCAN+U (U = 2.4 eV on Ni), with Löwdin's projections of the states", "program": "our DFT code", "known_error": "In our tests on eleven compounds of Cr to Ni, VASP's U, which acts on other orbitals than our DFT code's, gave the d states 1 to 9 points more of the valence edge, in one made the lowest empty state another band's, and moved the d states' centre up by up to 0.4 eV and the anion's p down by up to 0.6 in the five where those were compared, while another choice of orbitals often changes a share by 10 to 60% of itself."}, "notes": ["Our DFT code projects the states on free atoms' orbitals, made orthogonal by Löwdin's method, and our own script averages over energy, so counts and shares are approximate.", "A shell's centre is the mean energy of the middle 80% of its filled states, over all its element's atoms, and its marks are the means around their 10% and 90% points. Its count includes its share of the bonds, so a formally empty shell has one too.", "What a shell has below the lowest energy that is counted, as in the 2s bands of N, O and F, is left out, so its count can be short.", "Energies are from the valence-band top, and states are counted down to −12 eV. A shell may have gaps between its marks, so its centre is a mean and needn't be a level. Weight in a distant band can pull a mark far out, and the centre too.", "The U lowers the filled states of the shell that it acts on and raises the empty ones, so these figures depend on its size.", "The shares of the highest filled and the lowest empty state are means over any states that are degenerate with them. Those within 0.3 eV can differ, since a flatter band nearby can outweigh that state.", "The rest of the states lies in shells that aren't named, such as most elements' outer s, or in no orbital, as between the atoms. Most metals' empty p shells aren't projected on, so their neighbours' counts and shares take in part of that weight.", "The empty d shell of Ra is projected on for the shares, and not for the counts.", "The d shell of Ra is wide enough to take in part of the neighbours' states, so its weight in the filled states can be too high.", "The values leave out spin–orbit coupling.", "The remaining notes are on the crystal's structure and ground state.", "Rough estimates, from structures that learned potentials relaxed, put some other structures of this formula higher, and DFT didn't calculate them.", "Nearly all the compounds of Ra from which the hull is built are copies of like elements' compounds, so a missing competing phase is likelier than usual.", "In our tests on five chlorides and bromides, the gap in r²SCAN with a U was up to 1.5 eV too narrow. We have tested no fluoride, whose gap may be several eV too narrow.", "r²SCAN+U can choose the wrong magnetic order, or give one to a crystal that really has none."], "values": {"filled_shells": {"Ni 3d": {"electrons_per_atom": 8.2, "centre_eV": -1.6, "lower_mark_eV": -4.3, "upper_mark_eV": -0.1}, "F 2p": {"electrons_per_atom": 5.8, "centre_eV": -1.98, "lower_mark_eV": -4.0, "upper_mark_eV": -0.8}}, "shares_within_0.3_eV_of_the_valence_band_top_percent": {"Ni 3d": 61, "F 2p": 37, "Ra 6d": 1, "the rest": 2}, "shares_within_0.3_eV_of_the_conduction_band_bottom_percent": {"Ni 3d": 90, "F 2p": 7, "Ra 6d": 1, "the rest": 3}, "shares_of_the_highest_filled_state_percent": {"F 2p": 61, "Ni 3d": 37, "the rest": 2}, "shares_of_the_lowest_empty_state_percent": {"Ni 3d": 88, "F 2p": 5, "Ra 6d": 1, "the rest": 5}}, "structure": {"cell": {"a": 4.145, "c": 16.558}, "sites": [["Ra", "4e", 0, 0, 0.3523], ["Ni", "2a", 0, 0, 0], ["F", "4c", 0, 0.5, 0], ["F", "4d", 0, 0.5, 0.25], ["F", "4e", 0, 0, 0.117]], "relaxed_in": "r²SCAN+U (U = 2.4 eV on Ni)", "starting_structure": "a guess, made by putting other elements into another crystal's structure, with its cell estimated from like compounds, by learned potentials and a fit to DFT's volumes"}, "ground_state": {"method": "r²SCAN+U", "program": "our DFT code", "energy_above_hull_meV_per_atom": 0, "magnetic_order": "antiferromagnetic"}, "run_times": {"this_property": ["Our DFT code, r²SCAN+U single point with density of states, 2 runs (18 atoms, 5×5×5 k-mesh, 10×10×10 k-mesh for the density of states, spin-polarised): 51 to 56 s each on 16 vCPUs.", "Of these, the runs added for the analysis of the shells (methods run: r²SCAN+U) used 14 vCPU-minutes.", "Of these, the runs added for the analysis of the band edges (methods run: r²SCAN+U) used 15 vCPU-minutes.", "A calculation may also rest on runs that weren't added for it."]}}